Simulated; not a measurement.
{"formula": "MgCuAgZn", "space_group": "F-43m", "property": "optical response and colour of a metal", "method": {"name": "r²SCAN", "program": "dft", "known_error": "In our tests on 21 metals, its reflectance near 633 nm missed the measured one by 4 percentage points in the median, but by 19 to 28 in copper, TiN and AuAl₂, and in an earlier test by 38 in VN."}, "notes": ["The spectrum is that of independent particles, without local fields or spin–orbit coupling. The free electrons' damping isn't calculated, but taken as 0.1 eV. The transitions between bands are smeared by 0.1 eV, and their lifetimes, which would smooth peaks and dips, are left out.", "A reflectance is a flat surface's at normal incidence, and the colour is that of its mirror reflection in daylight. They and ε are means over polarisations. The film is free-standing and has that mean ε, and the sunlight is AM1.5G. The sphere is far smaller than the wavelength, and a value for a range is a mean over photon energy. The dip is the lowest clear local minimum from 390 to 750 nm, and its place is only rough.", "r²SCAN puts the filled d bands of Cu and Ag too high, so any transitions from them begin too low, in a true metal by some tenths of an eV.", "The lowest plasmon is taken as the first energy at which ε₁ rises through zero with an ε₂ under 2, or under 5 if that zero is sharp. The strongest peak of energy loss can lie far higher. Over 8 eV ε₁ often grazes zero, so the plasmon can be many eV wide, and another zero could have counted. Its energy hasn't been tested against measurement."], "values": {"unscreened_plasma_energy_of_free_electrons_eV": 8.94, "lowest_plasmon_eV": 9.8, "interband_onset_eV": null, "reflectance_percent": {"450 nm": 56, "550 nm": 41, "633 nm": 85, "650 nm": 88}, "permittivity_at_633_nm": {"ε1": -11, "ε2": 3.2}, "dip_in_reflectance": {"wavelength_nm": 530, "reflectance_percent": 35}, "interband_ε2": {"0.5 eV": 47, "0.75 eV": 9.5, "1 eV": 3.5, "1.25 eV": 1.7, "1.5 eV": 0.96, "2 eV": 2.4, "3 eV": 15, "5 eV": 2.8}, "plasmonic_quality_−ε1/ε2_at_633_nm": 3.3, "colour_CIELAB": {"L*": 78, "a*": 30, "b*": -1, "C*": 30}, "sunlight_absorbed_by_an_opaque_piece_percent": 19, "daylight_through_a_10_nm_film_percent": 53, "absorption_of_a_small_sphere_in_water_um2_per_um3": {"400 to 700 nm": 21, "700 to 1350 nm": 0.71}, "mean_interband_ε2_from_800_to_2500_nm": 8.0}, "structure": {"cell": {"a": 6.23}, "sites": [["Mg", "4a", 0, 0, 0], ["Cu", "4c", 0.25, 0.25, 0.25], ["Ag", "4d", 0.75, 0.75, 0.75], ["Zn", "4b", 0.5, 0.5, 0.5]], "relaxed_in": "r²SCAN", "starting_structure": "a calculated one from the Open Quantum Materials Database"}, "ground_state": {"method": "r²SCAN", "program": "dft", "energy_above_hull_meV_per_atom": 84, "magnetic_order": "none"}, "notes_on_the_results": {"notes": ["The mean ε₁ first rises through zero at 2.31 eV, but with an ε₂ of 6.5 that is too damped to count as a plasmon. The lowest zero that is sharp, or has little loss, is the plasmon at 9.80 eV.", "Up to 8 eV, the mean ε₂ of the transitions between bands has a local peak of 17 at 2.8 eV. It is already over 1 at 0.3 eV, the lowest energy that is looked at, so no onset is given. But it falls under 1 higher up. Counting only energies below 5 eV, it stays there longest from 1.48 eV, and that stretch ends at 1.73 eV. A clear window, in which it stays under 1 just above the plasmon, is looked for only where the plasmon lies under 5 eV.", "Between 0.5 and 5 eV, a small sphere of it in water absorbs with its most prominent peak at 2.19 eV, where its cross-section for each volume is 53 μm² per μm³ and ε is −3.9 + 4.4i. By 5 eV that cross-section has risen further, to 186. The sphere's plasmon needs ε₁ near −3.5 and a small ε₂."]}, "run_times": {"this_property": ["r²SCAN single point with independent-particle optics (4 atoms, 1,024 k-points, 51 bands, k·p interpolation between the k-points): 22 s on 4 vCPUs (AMD EPYC)."]}}